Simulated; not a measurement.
{"formula": "IrS2", "space_group": "C2/m", "property": "electric field gradients and quadrupole couplings", "method": {"name": "r²SCAN", "program": "dft", "known_error": "These runs use's own PAW data, which differ from the ground state's."}, "notes": ["The gradients are for atoms at rest. Vzz is the tensor's principal value of largest size. A coupling is the size of eQVzz/h, for the isotope's tabulated quadrupole moment Q (Stone, IAEA, INDC(NDS)-0833, 2021). A site's number counts its element's sites in the structure's order.", "Spin–orbit coupling is left out, which can move the gradients at and beside Ir. In our tests it moved some heavy elements' by next to nothing, and Bi's in Bi₂Se₃ by over half."], "caution": "Some of these results are doubtful; see the notes after them.", "structure": {"cell": {"a": 17.638, "b": 3.578, "c": 4.748, "beta": 90.24}, "sites": [["Ir", "2a", 0, 0, 0], ["Ir", "4i", 0.341, 0, 0.4924], ["S", "4i", 0.1211, 0, 0.7905], ["S", "4i", 0.2189, 0, 0.2628], ["S", "4i", 0.4572, 0, 0.7138]], "relaxed_in": "r²SCAN", "starting_structure": "a calculated one from the Alexandria database"}, "values": {"sites": {"Ir1": {"Vzz_1e21_V_per_m2": 9.57, "asymmetry": 0.89, "Vzz_axis": "at 76° to its shortest bond (to S)", "isotope": "191Ir", "quadrupole_coupling_size_MHz": 189, "highest_NQR_line_MHz": 106}, "Ir2": {"Vzz_1e21_V_per_m2": -13.1, "asymmetry": 0.64, "Vzz_axis": "along b", "isotope": "191Ir", "quadrupole_coupling_size_MHz": 258, "highest_NQR_line_MHz": 138}, "S1": {"Vzz_1e21_V_per_m2": -6.76, "asymmetry": 0.85, "isotope": "33S", "quadrupole_coupling_size_MHz": 11.3, "highest_NQR_line_MHz": 6.31}, "S2": {"Vzz_1e21_V_per_m2": 5.48, "asymmetry": 0.57, "isotope": "33S", "quadrupole_coupling_size_MHz": 9.2, "highest_NQR_line_MHz": 4.85}, "S3": {"Vzz_1e21_V_per_m2": 7.46, "asymmetry": 0.11, "isotope": "33S", "quadrupole_coupling_size_MHz": 12.5, "highest_NQR_line_MHz": 6.27}}}, "ground_state": {"method": "r²SCAN", "program": "dft", "energy_above_hull_meV_per_atom": 49, "magnetic_order": "none"}, "notes_on_the_results": {"notes": ["By Löwdin's projections in the DFT code, Ir1's d orbitals hold 7.80 electrons, and dxy + dx²−y² − (dxz + dyz)/2 − dz² is −0.02, with z along the axis of Vzz; Ir2's d orbitals hold 7.80 electrons, and dxy + dx²−y² − (dxz + dyz)/2 − dz² is −0.02, with z along the axis of Vzz. These counts move charge from anions to cations, so they compare only between sites with like neighbours, and to about 0.03 electron. A positive imbalance makes Vzz more positive, but uneven p orbitals, which aren't counted, often outweigh it.", "The gradient at Ir1 and Ir2 is less sure than the known error says.", "At S1, S2 and S3, a coarser mesh of k-points may change the gradient by up to a quarter, or by 0.04 × 10²¹ V/m² where it is small.", "Where the asymmetry is near 1, Vzz's sign and axis say little.", "The remaining notes are on the crystal's structure and ground state.", "The crystal lies 49 meV per atom above another structure of this formula, a measured one (COD 1538595) in space group Pnma."]}, "run_times": {"this_property": ["r²SCAN single point with electric field gradients (9 atoms, 2,750 k-points): 64 s on 16 vCPUs (Intel Xeon).", "r²SCAN single point with electric field gradients on a coarser k-mesh as a check (9 atoms, 1,260 k-points): 43 s on 4 vCPUs (Intel Xeon).", "r²SCAN single point (9 atoms, 560 k-points): 11 s on 16 vCPUs (Intel Xeon).", "Together these used 23 vCPU-minutes."]}}